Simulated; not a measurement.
{"step": "MoF5* → MoF4* + F*", "covered_by": "Al*, 16 in the cell, or 14.3 a nm²", "face": "Mo(110)", "about": "Part of a network of reactions for the thermal atomic layer deposition of Mo on itself. The slab was cut from the crystal at rev-vdW-DF2's lattice (a = 3.149 Å), and is 6.7 Å thick, with its lowest 50% of atoms held. In rev-vdW-DF2's tests of this slab with Cl, CO and an adatom, a finer k-mesh than the energies' moved an energy of adsorption by up to 0.03 eV (1.5%), a wider cell (where the site was the same) by 0.02 eV (0.8%), and more held layers by 0.02 eV (0.9%), where the percentages are of those energies' mean size. ", "method": "Plane-wave PAW DFT in our DFT code. rev-vdW-DF2 made the structures and vibrations, from starts that learned potentials proposed, and r²SCAN+rVV10, optB88-vdW and RPBE are single points on those structures. optB88-vdW is close kin to rev-vdW-DF2, so their agreement shows little. RPBE has no dispersion, so it binds large fragments too weakly, to the slab and to each other. A star marks what is adsorbed. Energies are electronic, with no zero-point energy unless they say so. PET-MAD ran with D3 dispersion. The slab is Mo64, with its lowest 32 atoms held, in a cell of 1.12 nm² by 25 Å, with a dipole correction. Its k-mesh is 2×2 shifted for structures and 3×3 for energies, which are extrapolated from a Gaussian smearing of 0.2 eV. Each energy had a search for lower electronic states. rev-vdW-DF2's also tested for a magnet, and the other methods have spin only where it found one. In a bond or a structure the slab's atoms are marked (s) and the layer's (l), and z is from the slab's highest atom under the layer alone. Atoms count as bonded within 1.22 times the sum of their covalent radii plus 0.1 Å, and hollows of different stacking aren't told apart. Wavenumbers are with the slab held still, so by the reduced mass the stretch of a bond to one of its atoms is too low, by up to about half where that atom is much the lighter. The layer is held still too, so the stretch of a heavy atom's bond to one of its light atoms can be several times too low. The layer serves as the surface. Its atoms stay near their places in the lowest arrangement found in which all touch the slab, and none of the slab's moves by over about 1.8 Å. Each energy is taken against that layer alone. Whatever the equation names is added to the whole layer. Whether such a layer would form, or last at a process's temperature, isn't tested here. Each reactant and product is at its lowest found, in a cell of its own with the whole layer.", "the_layer_alone_in_rev-vdW-DF2": {"copies_by_their_bonds": {"Al to 3 Mo": 16}, "contacts_of_bonding_length_between_copies": {"Al–Al": 48}}, "search": "The learned potential PET-MAD began 18 scans and 40 guesses with the bonds half made, and refined the lowest. DFT tried 2 of its lowest paths, and a lower one may exist. Moves between sites are taken to be faster than the step.", "known_errors": ["Against 15 barriers of small molecules on Ru, Rh, Ir and NiAl, derived from measurements (three are those of functionals that match molecular beams, one of them RPBE), the mean absolute error was 0.41 eV (46% of the mean size) in rev-vdW-DF2, 0.50 (55%) in r²SCAN+rVV10, 0.35 (39%) in optB88-vdW and 0.16 (18%) in RPBE. On average rev-vdW-DF2 put the 7 from the gas 0.56 eV (77%) too low, the 5 splittings on the surface 0.29 eV (31%) too low and the 3 recombinations 0.28 eV (22%) too high. In rev-vdW-DF2, 29 differences between them of over 0.2 eV (0.87 on average) were 58% off, and 86% had the right sign. So rev-vdW-DF2 missed our pass mark (0.2 eV and 25%, with differences under 50% off and 85% right in sign). RPBE met it. Trends between faces are barely tested. No measured case had a halogen, a precursor or a large ligand, or was on Mo or a silicide.", "In all 26 whole reactions that were checked against tabulated enthalpies (of metal halides, carbonyls and RuO₄), all four methods put the way from the gaseous precursor to the film too far uphill, by a mean 1.6 to 1.9 eV a molecule (47% to 57% of the mean size). Their spread doesn't show this error, and how it's shared among the steps is unknown.", "That check is of clean faces. Among spectators only two values were checked, water's binding among O on Ru and CO's barrier to burning among O on Rh (with 0.44 of a layer, against the measured 0.5), and the mean absolute error was 0.18 eV (20% of the mean size) in rev-vdW-DF2, 0.33 (37%) in r²SCAN+rVV10, 0.18 (21%) in optB88-vdW and 0.27 (30%) in RPBE. These are too few for a pass.", "A lower arrangement may exist. A fragment that is no step's reactant has seldom had such a start.", "Of 161 random states and tops on covered faces, a search twice as long from another seed found one lower by over 0.1 eV for 29 (18%), by 1.12 eV at most, and only a higher one for 25. It found one for 1 of the 2 that had none.", "In 14 random cases with no spin in the narrower cells, VASP's r²SCAN+rVV10 gave the saddles' heights over their two ends within 0.008 eV of this program's on average (1.0% of their mean size), and 0.04 eV at worst."], "outcome": "The top is a saddle that was converged on DFT's forces, with a negative curvature along its mode. DFT relaxations from its two sides gave the structures before and after it. Those could stop at 0.05 eV/Å, so either may be a shelf and no true minimum.", "top_above_the_reactants_eV": {"covered": {"rev-vdW-DF2": 0.02, "r²SCAN+rVV10": 0.05, "optB88-vdW": 0.03, "RPBE": -0.02, "range": "0.07 eV, of values near zero (0.03 eV without RPBE)"}, "clean": {"rev-vdW-DF2": 0.09, "r²SCAN+rVV10": 0.08, "optB88-vdW": 0.09, "RPBE": 0.13}}, "top_above_the_free_molecule_eV": {"covered": {"rev-vdW-DF2": -3.6, "r²SCAN+rVV10": -4.2, "optB88-vdW": -3.83, "RPBE": -2.13, "range": "2.07 eV, 60% of their mean size (0.60 eV without RPBE)", "signs": "agree"}, "clean": {"rev-vdW-DF2": -3.91, "r²SCAN+rVV10": -4.44, "optB88-vdW": -3.99, "RPBE": -2.49}}, "rise_of_the_top_from_the_clean_face_eV": {"rev-vdW-DF2": 0.3, "r²SCAN+rVV10": 0.24, "optB88-vdW": 0.16, "RPBE": 0.36, "range": "0.20 eV, 75% of their mean size (0.14 eV without RPBE)", "signs": "agree"}, "rates": {"about": "By transition-state theory, at kT/h over the highest in free energy of the top and the two sides, with no tunnelling, diffusion or count of equivalent paths. Where two fragments meet, a constant is per site, and is to be multiplied by both coverages. The adsorbate's atoms vibrate harmonically on a rigid slab, with imaginary modes and those under 50 cm⁻¹ raised to that, which understates the entropy of what is loosely bound. They leave out the layer's own vibrations and the entropy of its arrangements. The products apart have no energy here, so no rise to them is counted.", "°C": [200, 300, 400], "forward": {"rev-vdW-DF2_zero_point_change_to_the_top_eV": -0.01, "rev-vdW-DF2_prefactor_over_the_top_at_300_°C_per_s": "4.0e+12", "log10_rate_constant_per_s": {"rev-vdW-DF2": [12.5, 12.5, 12.5], "r²SCAN+rVV10": [12.2, 12.3, 12.4], "optB88-vdW": [12.4, 12.5, 12.5], "RPBE": [13.0, 12.9, 12.9], "range": [0.8, 0.6, 0.5], "range_without_RPBE": [0.3, 0.2, 0.1]}}, "from_the_gas": {"about": "Of an ideal gas that is trapped at every collision, and then either leaves or takes this step, on 15 sites a nm².", "collisions_per_site_and_s_at_10_Pa": [5800.0, 5300.0, 4900.0], "log10_chance_per_collision": {"rev-vdW-DF2": [0.0, 0.0, 0.0], "r²SCAN+rVV10": [0.0, 0.0, 0.0], "optB88-vdW": [0.0, 0.0, 0.0], "RPBE": [0.0, 0.0, 0.0], "range": [0.0, 0.0, 0.0], "range_without_RPBE": [0.0, 0.0, 0.0]}}}, "in_rev-vdW-DF2": {"apart": {"MoF5*": "Mo to 4 Al; F to 1 Al (×5)"}, "along_the_path": {"before": {"eV_against_the_top_on_the_structures_mesh": -0.02, "parting_Mo1–F3_Å": 2.31, "bonded": "Mo to 4 Al; F to 1 Al (×5)"}, "top": {"eV_against_the_top_on_the_structures_mesh": 0.0, "parting_Mo1–F3_Å": 2.62, "bonded": "Mo to 4 Al; F to 1 Al (×5)"}, "after": {"eV_against_the_top_on_the_structures_mesh": -0.3, "parting_Mo1–F3_Å": 3.57, "bonded": "Mo to 4 Al; F to 1 Al (×5)"}}, "at_the_top": {"bonds_to_the_slab_Å": {"Mo1–Al(l)": [2.36, 2.85, 2.91, 3.06], "F2–Al(l)": [1.85], "F3–Al(l)": [1.77], "F4–Al(l)": [1.92], "F5–Al(l)": [1.83], "F6–Al(l)": [1.84]}, "own_bonds_Å": {"Mo1–F2": 2.12, "Mo1–F4": 2.14, "Mo1–F5": 2.12, "Mo1–F6": 2.13}, "bader_charge_e": -3.82, "bader_charges_e": {"Mo1": 0.38, "F2": -0.83, "F3": -0.88, "F4": -0.83, "F5": -0.83, "F6": -0.83}, "work_function_eV": {"the_layer_alone": 4.59, "with_it": 4.69}, "wavenumbers_cm-1": "71i 69 99 121 166 195 218 236 240 269 294 310 332 336 378 397 418 430", "structure_Å": "Mo1 0.00 0.00 4.03; F2 1.26 1.70 4.02; F3 0.12 -2.61 3.83; F4 -1.96 -0.85 4.14; F5 -1.30 1.67 4.08; F6 1.99 -0.78 4.09; Al(l) -0.32 -0.69 1.80; Al(l) 2.37 -0.87 2.29; Al(l) 1.42 1.74 2.18; Al(l) -1.38 1.73 2.25; Al(l) 0.46 -3.31 2.23; Al(l) -2.91 -1.08 2.49"}}, "doubts": ["Some of these results are doubtful; see the notes after them."], "notes_on_the_results": {"doubts": ["In rev-vdW-DF2 2 of 5 starts of MoF5* didn't stay as they were. The lowest of those became MoF4* + F*, 0.56 eV below the given state, which may be short-lived.", "On PET-MAD 99 of 112 starts of MoF5* broke up, so it may split as it lands. Its state is only the lowest that stayed whole.", "In rev-vdW-DF2 4 of 5 starts of MoF5* on the clean face didn't stay as they were. The lowest of those became MoF4* + F*, 0.76 eV below the given state, which may be short-lived.", "On PET-MAD 55 of 64 starts of MoF5* on the clean face broke up, so it may split as it lands. Its state is only the lowest that stayed whole."]}, "run_times": ["a search for a fragment's layers with the learned potential PET-MAD (82 atoms): 610 s on 16 vCPUs (AMD EPYC).", "anneals by molecular dynamics, and relaxations with a learned potential, and not DFT (80 atoms): 119 s on one shared H100.", "relaxations with a learned potential, and not DFT (80 atoms): 1 s on one shared H100.", "rev-vdW-DF2 relaxation of a slab in our DFT code, 3 runs (80 atoms): 33 to 82 s each on 16 vCPUs (AMD EPYC).", "rev-vdW-DF2 single point on a slab in our DFT code, with a search for lower electronic states, 4 runs (80 to 86 atoms): 21 to 414 s each on 16 vCPUs (AMD EPYC, Intel Xeon).", "a search for a fragment's poses with the learned potential PET-MAD (86 atoms): 1,146 s on 16 vCPUs (AMD EPYC).", "a search for a step's saddles with the learned potential PET-MAD (86 atoms): 424 s on 16 vCPUs (AMD EPYC).", "rev-vdW-DF2 search for a saddle and its ends in our DFT code, with the learned potential PET-MAD choosing the steps (86 atoms): 3,592 s on 16 vCPUs (Intel Xeon).", "r²SCAN+rVV10 single point on a slab in our DFT code, with a search for lower electronic states, 2 runs (80 to 86 atoms): 193 to 610 s each on 16 vCPUs (AMD EPYC, Intel Xeon).", "optB88-vdW single point on a slab in our DFT code, with a search for lower electronic states, 2 runs (80 to 86 atoms): 53 to 131 s each on 16 vCPUs (AMD EPYC, Intel Xeon).", "RPBE single point on a slab in our DFT code, with a search for lower electronic states, 2 runs (80 to 86 atoms): 50 to 114 s each on 16 vCPUs (AMD EPYC, Intel Xeon).", "rev-vdW-DF2 force constants of an adsorbate by finite differences in our DFT code (86 atoms): 3,245 s on 16 vCPUs (Intel Xeon)."]}